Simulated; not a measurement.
{"formula": "Hf2Cu2Al3", "space_group": "Cmcm", "property": "electric field gradients and quadrupole couplings", "method": {"name": "r²SCAN", "program": "dft", "known_error": "In our tests on 74 crystals, 83 quadrupole couplings of various elements lay typically 10% from the measured ones, and within 25% four times in five, though small ones can be far off."}, "notes": ["The gradients are for atoms at rest. Vzz is the tensor's principal value of largest size. A coupling is the size of eQVzz/h, for the isotope's tabulated quadrupole moment Q (Stone, IAEA, INDC(NDS)-0833, 2021). A site's number counts its element's sites in the structure's order.", "Spin–orbit coupling is left out, which can move the gradients at and beside Hf. In our tests it moved some heavy elements' by next to nothing, and Bi's in Bi₂Se₃ by over half."], "caution": "Some of these results are doubtful; see the notes after them.", "values": {"sites": {"Hf1": {"Vzz_1e21_V_per_m2": 12.2, "asymmetry": 0.42, "isotope": "177Hf", "quadrupole_coupling_size_MHz": 997, "highest_NQR_line_MHz": 210}, "Hf2": {"Vzz_1e21_V_per_m2": 1.41, "asymmetry": 0.5, "isotope": "177Hf", "quadrupole_coupling_size_MHz": 115, "highest_NQR_line_MHz": 23.9}, "Cu": {"Vzz_1e21_V_per_m2": 4.14, "asymmetry": 0.21, "Vzz_axis": "at 83° to its shortest bond (to Cu)", "isotope": "63Cu", "quadrupole_coupling_size_MHz": 22.0, "highest_NQR_line_MHz": 11.1}, "Al1": {"Vzz_1e21_V_per_m2": -2.44, "asymmetry": 0.81, "isotope": "27Al", "quadrupole_coupling_size_MHz": 8.65, "highest_NQR_line_MHz": 2.36}, "Al2": {"Vzz_1e21_V_per_m2": 2.2, "asymmetry": 0.53, "isotope": "27Al", "quadrupole_coupling_size_MHz": 7.8, "highest_NQR_line_MHz": 2.23}}}, "structure": {"cell": {"a": 4.196, "b": 18.555, "c": 5.801}, "sites": [["Hf", "4c", 0, 0.0161, 0.25], ["Hf", "4c", 0, 0.8472, 0.25], ["Cu", "8f", 0, 0.2862, 0.0021], ["Al", "4c", 0, 0.1751, 0.25], ["Al", "8f", 0, 0.4226, 0.0121]], "relaxed_in": "r²SCAN", "starting_structure": "a calculated one from the Alexandria database"}, "ground_state": {"method": "r²SCAN", "program": "dft", "energy_above_hull_meV_per_atom": 111, "magnetic_order": "none"}, "notes_on_the_results": {"notes": ["By Löwdin's projections, Cu's d orbitals hold 9.70 electrons, and dxy + dx²−y² − (dxz + dyz)/2 − dz² is −0.04, with z along the axis of Vzz. These counts move charge from anions to cations, so they compare only between sites with like neighbours, and to about 0.03 electron. A positive imbalance makes Vzz more positive, but uneven p orbitals, which aren't counted, often outweigh it.", "At Hf1, Hf2, Al1 and Al2, a coarser mesh of k-points may change the gradient by up to a quarter, or by 0.04 × 10²¹ V/m² where it is small.", "Where the asymmetry is near 1, Vzz's sign and axis say little."]}, "run_times": {"this_property": ["r²SCAN single point with electric field gradients, 2 runs (14 atoms): 12 s (450 k-points) and 17 s (900 k-points) on 16 vCPUs (AMD EPYC).", "r²SCAN single point (14 atoms, 450 k-points): 35 s on 16 vCPUs (Intel Xeon).", "Together these used 17 vCPU-minutes."]}}